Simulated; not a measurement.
{"formula": "Ni5SnP", "space_group": "P4/mmm", "property": "orbital make-up of the electronic states", "method": {"name": "r²SCAN, with Löwdin's projections of the states", "program": "our DFT code", "known_error": "In our tests on 61 crystals, our DFT code and VASP agreed within 0.05 eV on a centre and 1 point on a share nine times in ten, but another choice of orbitals often changes a share by 10 to 60% of itself, and typically moves a centre by 0.1 eV, or by 0.3 for an early metal's d and 0.7 for a metal's p."}, "notes": ["Our DFT code projects the states on free atoms' orbitals, made orthogonal by Löwdin's method, and our own script averages over energy, so counts and shares are approximate.", "A shell's centre is the mean energy of the middle 80% of its filled states, over all its element's atoms, and its marks are the means around their 10% and 90% points. Its count includes its share of the bonds, so a formally empty shell has one too.", "Energies are from the Fermi level, and states are counted down to −12 eV, or −17 for Sn 5s, Sn 5p and P 3p. A shell may have gaps between its marks, so its centre is a mean and needn't be a level. Weight in a distant band can pull a mark far out, and the centre too.", "Densities of states are of both spins, and are converged to about 5%, except beside narrow peaks and in dips. Those at the Fermi level are averaged over about 0.1 eV, so beside a steep edge they take in its tail.", "The rest of the states lies in shells that aren't named, such as most elements' outer s, or in no orbital, as between the atoms. Most metals' empty p shells aren't projected on, so their neighbours' counts and shares take in part of that weight.", "These states are calculated without spin–orbit coupling, which would split Sn 5p."], "values": {"filled_shells": {"Ni 3d": {"electrons_per_atom": 8.9, "centre_eV": -2.26, "lower_mark_eV": -4.2, "upper_mark_eV": -1.1}, "Sn 5s": {"electrons_per_atom": 1.4, "centre_eV": -9.07, "lower_mark_eV": -10.7, "upper_mark_eV": -4.3}, "Sn 5p": {"electrons_per_atom": 3.1, "centre_eV": -4.69, "lower_mark_eV": -7.5, "upper_mark_eV": -2.0}, "P 3p": {"electrons_per_atom": 3.9, "centre_eV": -5.89, "lower_mark_eV": -7.3, "upper_mark_eV": -2.5}}, "states_at_the_fermi_level_per_eV_per_atom": 0.62, "mean_states_per_eV_per_atom_in_ranges_from_the_fermi_level": {"−1.5 to 0 eV": 1.18, "−0.3 to 0 eV": 0.38, "0 to 0.3 eV": 0.71, "0 to 1.5 eV": 0.45}, "shares_at_the_fermi_level_percent": {"Ni 3d": 73, "Sn 5p": 11, "P 3p": 7, "Sn 5s": 1, "the rest": 9}, "states_at_the_fermi_level_per_eV_per_atom_of_its_element": {"Ni 3d": 0.63, "Sn 5s": 0.029, "Sn 5p": 0.46, "P 3p": 0.32}}, "structure": {"cell": {"a": 3.666, "c": 6.32}, "sites": [["Ni", "1a", 0, 0, 0], ["Ni", "4i", 0, 0.5, 0.2988], ["Sn", "1c", 0.5, 0.5, 0], ["P", "1b", 0, 0, 0.5]], "relaxed_in": "r²SCAN", "starting_structure": "a calculated one, made by putting other elements into a structure from the Materials Project or the Crystallography Open Database and relaxing it with the learned potential PET-OMat"}, "ground_state": {"method": "r²SCAN", "program": "our DFT code", "energy_above_hull_meV_per_atom": 0, "magnetic_order": "none"}, "notes_on_the_results": {"notes": ["Within 1.5 eV of the Fermi level the density of states, per eV and atom and averaged over about 0.1 eV, is highest (3.45) at −1.45 eV. It stays above half of that from −2.38 to −1.23 eV, which reaches beyond those 1.5 eV. Within 1.5 eV of the Fermi level it is lowest (0.19) at −0.45 eV."]}, "run_times": {"this_property": ["Our DFT code, r²SCAN single point with density of states (7 atoms, 600 k-points, 3,564-point k-mesh for the density of states): 36 s on 4 vCPUs (AMD EPYC)."]}}